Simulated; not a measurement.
{"formula": "HfRhCuSn", "space_group": "F-43m", "property": "surface energy and work function", "of": {"face": "(1 0 0)", "terminations": ["HfSn, with RhCu at 1.60 Å beneath it as cut", "RhCu, with HfSn at 1.60 Å beneath it as cut"]}, "method": {"name": "r²SCAN on a slab", "program": "dft", "known_error": "In our r²SCAN tests, work functions were 0.2 eV too low on average and up to 0.7 (37 faces of 16 crystals), and five elements' mean surface energies within 21% of measurement; compounds' are untested."}, "notes": ["The surface stress is rough: in our test on one face of a metal, it went from 0.8 to 1.9 N/m with the mesh and the thickness.", "The cut breaks 9.7 Cu–Sn (2.78 Å), 9.7 Hf–Cu (2.78 Å), 9.7 Hf–Rh (2.78 Å), 9.7 Hf–Sn (3.21 Å), 9.7 Rh–Cu (3.21 Å) and 9.7 Rh–Sn (2.78 Å) bonds per nm², for the two new faces together.", "The slab's two sides differ, so its energy and stress are their means, and any pair of numbers is in the order of the terminations.", "The slab is bare and stoichiometric. A learned potential (PET-OMat) chose its cut and starting positions, from which r²SCAN relaxed it, with its middle held. A reconstruction may have been missed, and no other thickness was tried.", "The values leave out spin–orbit coupling."], "structure": {"cell": {"a": 6.412}, "sites": [["Hf", "4a", 0, 0, 0], ["Rh", "4c", 0.25, 0.25, 0.25], ["Cu", "4d", 0.75, 0.75, 0.75], ["Sn", "4b", 0.5, 0.5, 0.5]], "relaxed_in": "r²SCAN", "starting_structure": "a calculated one from the Open Quantum Materials Database", "slab": {"atoms": 20, "thickness_A": 16.0, "surface_cell": {"a": 4.53, "b": 4.53, "gamma": 90.0}}}, "values": {"mean_surface_energy_J_per_m2": 1.81, "work_function_eV": [3.61, 4.5], "mean_tensile_surface_stress_averaged_over_directions_N_per_m": 2.8, "outer_atoms_move_out_from_slab_middle_A": [{"Hf": -0.09, "Sn": 0.12}, {"Cu": -0.04, "Rh": -0.21}]}, "ground_state": {"method": "r²SCAN", "program": "dft", "energy_above_hull_meV_per_atom": 53, "magnetic_order": "none"}, "notes_on_the_results": {"notes": ["Another cut of this face gives 1.84 J/m²."]}, "run_times": {"this_property": ["The learned potential PET-OMat, first guess at the structure, which DFT may not use (4 atoms): 7 s on 4 vCPUs (AMD EPYC).", "The learned potential PET-OMat, screening and relaxations of candidate slabs, 3 runs (at most 112 atoms): from 29 s (1 face) to 87 s (8 faces) on 16 vCPUs (AMD EPYC), summing to 2.7 min.", "r²SCAN relaxation in a fixed cell, 5 runs (cell with vacuum): from 26 s (16 atoms, 64 k-points, 5 steps) to 2.5 min (32 atoms, 40 k-points, 7 steps) on 16 vCPUs, summing to 6.7 min.", "r²SCAN single point, 4 runs (cell with vacuum): from 59 s (32 atoms, 84 k-points) to 91 s (40 atoms, 81 k-points) on 16 vCPUs, summing to 4.9 min.", "r²SCAN single point, 6 runs: from 56 s (4 atoms, 2,592 k-points) to 3.2 min (4 atoms, 3,132 k-points) on 4 vCPUs (Intel Xeon), summing to 13 min.", "Together these used 4.6 vCPU-hours.", "These runs were for 5 cuts of its faces together."]}}